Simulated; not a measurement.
{"formula": "C10H10MnN4O10", "space_group": "P2_1/c", "property": "electric field gradients and quadrupole couplings", "method": {"name": "r²SCAN+rVV10", "program": "dft", "known_error": "In our tests on 74 crystals, none a known magnet or with a U, 83 quadrupole couplings lay typically 10% from the measured ones, but small ones can be far off, and in four salts with nearly degenerate d orbitals Fe's Mössbauer splittings were mostly 1.6 to 3 times too large."}, "notes": ["The gradients are for atoms at rest. Vzz is the tensor's principal value of largest size. A coupling is the size of eQVzz/h, for the isotope's tabulated quadrupole moment Q (Stone, IAEA, INDC(NDS)-0833, 2021). A site's number counts its element's sites in the structure's order.", "The gradients are those of the magnetic state, whose order, uneven filling of the orbitals or slight distortion can give a site a gradient or an asymmetry that the structure's symmetry forbids. Where it makes a site's atoms differ, the largest is given. An NQR line leaves out the hyperfine field of that order, which would split it.", "Our tests had no ²H, and no ¹⁴N in a molecule. Where water or a CH₃, NH₃ or NH₄ group turns, a measured coupling is an average, and can be far smaller.", "The remaining notes are on the crystal's structure and ground state.", "Without a U, the gap in r²SCAN+rVV10 of a compound with moments on an open d shell can be several times too narrow.", "r²SCAN+rVV10 can choose the wrong magnetic order, or give one to a crystal that really has none."], "caution": "Some of these results are doubtful; see the notes after them.", "structure": {"cell": {"a": 4.879, "b": 22.874, "c": 6.34, "beta": 111.04}, "sites": [["Mn", "2a", 0, 0, 0], ["C", "4e", 0.1153, 0.1715, 0.2709], ["C", "4e", 0.163, 0.1127, 0.2446], ["C", "4e", 0.2794, 0.6322, 0.4768], ["C", "4e", 0.3006, 0.2194, 0.3971], ["C", "4e", 0.4284, 0.0764, 0.3417], ["O", "4e", 0.1519, 0.0432, 0.7524], ["O", "4e", 0.2145, 0.2302, 0.8772], ["O", "4e", 0.3452, 0.5986, 0.0125], ["O", "4e", 0.4126, 0.0247, 0.2689], ["O", "4e", 0.43, 0.7054, 0.9679], ["N", "4e", 0.0859, 0.5891, 0.4106], ["N", "4e", 0.165, 0.6821, 0.3704], ["H", "4e", -0.014, 0.0593, 0.627], ["H", "4e", 0.2603, 0.7226, 0.3969], ["H", "4e", 0.2795, 0.0191, 0.6985], ["H", "4e", 0.384, 0.6614, 0.977], ["H", "4e", 0.5009, 0.6284, 0.5969]], "relaxed_in": "r²SCAN+rVV10", "starting_structure": "a measured one from the Crystallography Open Database"}, "values": {"sites": {"Mn": {"Vzz_1e21_V_per_m2": -3.93, "asymmetry": 0.65, "Vzz_axis": "at 19° to its shortest bond (to N)", "isotope": "55Mn", "quadrupole_coupling_size_MHz": 31.3, "highest_NQR_line_MHz": 8.78}, "C1": {"Vzz_1e21_V_per_m2": -1.8, "asymmetry": 0.45}, "C2": {"Vzz_1e21_V_per_m2": -1.45, "asymmetry": 0.21}, "C3": {"Vzz_1e21_V_per_m2": -2.52, "asymmetry": 0.35}, "C4": {"Vzz_1e21_V_per_m2": 3.07, "asymmetry": 0.84}, "C5": {"Vzz_1e21_V_per_m2": 3.43, "asymmetry": 0.27}, "O1": {"Vzz_1e21_V_per_m2": -12.5, "asymmetry": 0.86, "isotope": "17O", "quadrupole_coupling_size_MHz": 7.73, "highest_NQR_line_MHz": 2.09}, "O2": {"Vzz_1e21_V_per_m2": -14.5, "asymmetry": 0.11, "isotope": "17O", "quadrupole_coupling_size_MHz": 8.97, "highest_NQR_line_MHz": 2.69}, "O3": {"Vzz_1e21_V_per_m2": -10.3, "asymmetry": 0.94, "isotope": "17O", "quadrupole_coupling_size_MHz": 6.39, "highest_NQR_line_MHz": 1.71}, "O4": {"Vzz_1e21_V_per_m2": -11.0, "asymmetry": 0.84, "isotope": "17O", "quadrupole_coupling_size_MHz": 6.79, "highest_NQR_line_MHz": 1.84}, "O5": {"Vzz_1e21_V_per_m2": 12.0, "asymmetry": 0.27, "isotope": "17O", "quadrupole_coupling_size_MHz": 7.46, "highest_NQR_line_MHz": 2.2}, "N1": {"Vzz_1e21_V_per_m2": -6.18, "asymmetry": 0.29, "isotope": "14N", "quadrupole_coupling_size_MHz": 3.05, "highest_NQR_line_MHz": 2.51}, "N2": {"Vzz_1e21_V_per_m2": -3.23, "asymmetry": 0.8, "isotope": "14N", "quadrupole_coupling_size_MHz": 1.59, "highest_NQR_line_MHz": 1.52}, "H1": {"Vzz_1e21_V_per_m2": 3.42, "asymmetry": 0.11, "isotope": "2H", "quadrupole_coupling_size_MHz": 0.236, "highest_NQR_line_MHz": 0.183}, "H2": {"Vzz_1e21_V_per_m2": 2.95, "asymmetry": 0.12, "isotope": "2H", "quadrupole_coupling_size_MHz": 0.204, "highest_NQR_line_MHz": 0.159}, "H3": {"Vzz_1e21_V_per_m2": 3.39, "asymmetry": 0.1, "isotope": "2H", "quadrupole_coupling_size_MHz": 0.234, "highest_NQR_line_MHz": 0.181}, "H4": {"Vzz_1e21_V_per_m2": 1.65, "asymmetry": 0.27, "isotope": "2H", "quadrupole_coupling_size_MHz": 0.114, "highest_NQR_line_MHz": 0.093}, "H5": {"Vzz_1e21_V_per_m2": 2.81, "asymmetry": 0.06, "isotope": "2H", "quadrupole_coupling_size_MHz": 0.194, "highest_NQR_line_MHz": 0.149}}}, "ground_state": {"method": "r²SCAN+rVV10", "program": "dft", "energy_above_hull_meV_per_atom": 120, "magnetic_order": "ferromagnetic", "kind_of_order_is_decided_in_this_method": false}, "notes_on_the_results": {"notes": ["By Löwdin's projections, Mn's d orbitals hold 5.22 electrons, and dxy + dx²−y² − (dxz + dyz)/2 − dz² is −0.02, with z along the axis of Vzz. These counts move charge from anions to cations, so they compare only between sites with like neighbours, and to about 0.03 electron. A positive imbalance makes Vzz more positive, but uneven p orbitals, which aren't counted, often outweigh it.", "Where the asymmetry is near 1, Vzz's sign and axis say little.", "The remaining notes are on the crystal's structure and ground state.", "Its volume ends 7% smaller than in the measured structure from which it began. The calculation leaves out thermal and zero-point expansion.", "The magnetic order is undecided, since the lowest states are too close to rank with confidence."]}, "run_times": {"this_property": ["r²SCAN+rVV10 single point with electric field gradients (70 atoms, 60 k-points, spin-polarised): 3.7 min on 16 vCPUs (Intel Xeon).", "r²SCAN+rVV10 single point (70 atoms, 60 k-points, spin-polarised): 3.0 min on 16 vCPUs (Intel Xeon).", "Together these used 1.8 vCPU-hours."]}}